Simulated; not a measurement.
{"formula": "Tl3I2Br", "space_group": "Immm", "property": "spin–orbit splittings at the band edges", "method": {"name": "r²SCAN with spin–orbit coupling", "program": "dft", "known_error": "In our tests on 11 semiconductors with no atom heavier than tellurium, r²SCAN's split-off energies were typically 5% under the measured ones (in Carrier and Wei, arXiv:cond-mat/0403409), while its gaps are usually too narrow, and its spin splittings have had only one test against measurement (Sakano et al., arXiv:1205.3005)."}, "notes": ["The bands, and so the gap, were made self-consistent with spin–orbit coupling, with no atom moved.", "The crystal has an inversion, which with time reversal keeps every level twofold, so no band's spins are split.", "Coordinates of k are in the reciprocal axes of the conventional cell.", "The remaining notes are on the crystal's structure and ground state.", "Without spin–orbit coupling, the gap in r²SCAN+rVV10 of a halide of Tl or Pb is typically about 10% too narrow.", "With spin–orbit coupling a gap in r²SCAN+rVV10 is usually too narrow, so it needn't be nearer the real one than the gap without."], "values": {"r²SCAN_gap_without_the_coupling_eV": 2.28, "r²SCAN_gap_with_the_coupling_eV": 1.96, "valence_top_at": "zone-boundary point k = (0.5, 0.5, 0)", "conduction_bottom_at": "zone-boundary point k = (0, 0.5, 0.5)", "valence_spin_splitting_meV": 0, "valence_spin_splitting_coefficient_α_eV_Å": 0, "conduction_spin_splitting_meV": 0, "conduction_spin_splitting_coefficient_α_eV_Å": 0}, "structure": {"cell": {"a": 4.849, "b": 6.85, "c": 14.432}, "sites": [["Tl", "2a", 0, 0, 0], ["Tl", "4i", 0, 0, 0.3456], ["I", "4j", 0.5, 0, 0.172], ["Br", "2d", 0.5, 0, 0.5]], "relaxed_in": "r²SCAN+rVV10", "starting_structure": "a calculated one from the Alexandria database"}, "ground_state": {"method": "r²SCAN+rVV10", "program": "dft", "energy_above_hull_meV_per_atom": 30, "magnetic_order": "none"}, "notes_on_the_results": {"notes": ["Without the coupling, neither edge is a threefold level that lies clear of the other bands, so no split-off energy is given."]}, "run_times": {"this_property": ["r²SCAN single point, 2 runs (6 atoms): 14 s (48 k-points) and 14 s (160 k-points) on 4 vCPUs (Intel Xeon).", "r²SCAN single point with band energies, 2 runs (6 atoms, 48 k-points): 9 s (bands at 62 k-points) and 21 s (bands at 34 k-points) on 4 vCPUs.", "r²SCAN+SOC single point with band energies (6 atoms, 48 k-points, with a search for the band edges over many further k-points): 15 s on 16 vCPUs (Intel Xeon).", "Together these used 7.9 vCPU-minutes."]}}